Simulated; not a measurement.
{"what": "The passage of one Sr atom through graphene with a single C vacancy.", "series": ["Metals through graphene with a single C vacancy (the metal changes)", "Sr through openings in graphene (the opening changes)"], "method": "Plane-wave PAW DFT in our DFT code, with a smooth cutoff about 390 eV, Gaussian smearing of 0.05 eV, a dipole correction and a search for lower electronic states at each minimum and top. Structures, and every value that names no other method, are from r²SCAN+rVV10 on a shifted 2×2 k-mesh, at its own lattice constant. The values of HSE06+rVV10, rev-vdW-DF2, RPBE are single points at those structures, and not their own minima or saddles. HSE06's rVV10 has our DFT code's own fitted damping. RPBE has no dispersion. Each value under energies includes the change that r²SCAN+rVV10 gave on a shifted 4×4 k-mesh. The periodic cell is neutral, with one guest, and the sheet free-standing, with no substrate, metal film or field. Energies are static, with no zero-point or thermal terms, and with collinear spin and no spin–orbit coupling.", "search": "The learned potential PET-MAD-S 1.6 proposed the structures: it dropped the atom on up to ten spots of each face (or of one, where they're alike) and put it at 16 random places in the sheet, all within 2.3 Å of the defect's middle, and relaxed 14 ways through, of which 1 had its minima relaxed in DFT. The minima and tops given here were then relaxed in r²SCAN+rVV10, with every atom free and the cell fixed, the tops by a climbing elastic band. The atom was also dropped into the widest channel in r²SCAN+rVV10 itself. The path is the lowest over all those hops, which may be joined through copies by symmetry. Hops that looked far lower than the highest weren't climbed. No path was tried on which the atom stays behind in place of one of the sheet's, so a lower route may exist.", "lab_check": "The barriers are unchecked, as we found no measured one for a metal's passage through a known opening. Against related measurements, mostly on supported sheets or bulk crystals, r²SCAN+rVV10 missed two of our marks. Taking a top under the free atom's energy plus 0.3 eV as passable, it gave 4 of 5 reported outcomes (3 of them inferred with DFT's help), but not the only one that was blocked, Au at bilayer silica. For K on graphene it gave a binding 46% (0.46 eV) stronger, and a height just over 7% lower, than those on graphite, against marks of 25% and 7%. It met our marks on 6 bond lengths in graphene's holes (1.2% off on average; 4 are EXAFS fits of N-doped carbon powders) and on adatoms' sites and magnetism (5 of 6 right, but not Co's site).", "known_errors": "The search can miss a lower path or minimum. A second one, with other random starts and twice the effort, moved 5 of 58 random cases' barriers by over 0.1 eV: one down by 0.4 eV (53%), and four up by 8 to 14%. Another learned potential led DFT to a barrier over 0.1 eV lower in 2 of 27 (by 4 to 5%), and to such a deeper minimum in 1 of 28 (by 7% of its binding). Cells about twice as large moved 10 barriers by 0.05 eV on average (1.5% of their mean, but 45% of the smallest), and their binding energies by up to 7%, though the cases that depend most on the k-mesh weren't among them. In 4 cases VASP, on the same structures, differed by up to 0.02 eV in the barrier (at most 8%) and up to 0.13 eV in the binding energy (29% of that one).", "definitions": "A minimum counts if the guest has pulled none of the sheet's atoms from its place and lies within 3.1 Å of the defect's axis, or else only where no other was found. A landing is the lowest such one that an atom dropped from that side relaxed into, which can lie within the sheet, or at which the proposed paths stopped at over 0.5 Å from the middle on that side, if the way from there has the same top. A barrier is the path's top over that landing, so it leaves out the energy to get away again afterwards. The binding energy is the free atom's and the empty sheet's, less that of the deepest minimum that counts, which needn't lie on the path. A height is over the sheet's middle plane, as that lies about the atom. The solid metal is fcc Sr.", "empty_sheet": {"cell": "C71", "unstrained_lattice_constant_A": 2.455, "faces_are_alike": true, "widest_straight_channel_radius_to_the_nuclei_A": 1.4, "buckling_A": 0.01, "cell_moment_muB": {"r²SCAN+rVV10": 2.0, "HSE06+rVV10": 2.0, "rev-vdW-DF2": 1.86, "RPBE": 1.96}, "work_function_of_the_upper_face_eV": 4.51, "about": "This is the lowest form that was found from starts near the plain cut. One whose atoms have hopped to other sites could be lower.", "largest_move_as_the_opening_relaxed_A": 0.2}, "free_atom_moment_muB": {"r²SCAN+rVV10": 0.0, "HSE06+rVV10": 0.0, "rev-vdW-DF2": 0.0, "RPBE": 0.0}, "energies": {"barrier_from_above_eV": {"r²SCAN+rVV10": 7.18, "HSE06+rVV10": 7.68, "rev-vdW-DF2": 7.06, "RPBE": 7.0}, "binding_energy_eV": {"r²SCAN+rVV10": 3.53, "HSE06+rVV10": 3.5, "rev-vdW-DF2": 3.39, "RPBE": 2.97}, "top_over_the_free_atom_eV": {"r²SCAN+rVV10": 3.66, "HSE06+rVV10": 4.19, "rev-vdW-DF2": 3.67, "RPBE": 4.03}, "deepest_minimum_over_the_solid_metal_eV": {"r²SCAN+rVV10": -1.55}, "top_over_the_solid_metal_eV": {"r²SCAN+rVV10": 5.64}, "deepest_minimum_over_an_adatom_on_the_perfect_sheet_eV": {"r²SCAN+rVV10": -2.27, "HSE06+rVV10": -2.48, "rev-vdW-DF2": -2.46, "RPBE": -2.6}, "top_over_an_adatom_on_the_perfect_sheet_eV": {"r²SCAN+rVV10": 4.91, "HSE06+rVV10": 5.2, "rev-vdW-DF2": 4.6, "RPBE": 4.39}}, "agreement": {"barrier_from_above": "The 4 functionals span 0.68 eV (9% of r²SCAN+rVV10's value), and agree on the sign.", "binding_energy": "The 4 functionals span 0.56 eV (16% of r²SCAN+rVV10's value), and agree on the sign.", "top_over_the_free_atom": "The 4 functionals span 0.53 eV (14% of r²SCAN+rVV10's value), and agree on the sign."}, "rates": {"about": "log₁₀ of the passages a second of an atom at the upper landing, by Arrhenius's law with an assumed, and not calculated, attempt frequency of 10¹³ per second. It leaves out getting away on the far side, and the atom's leaving by easier ways.", "at_100_C": {"r²SCAN+rVV10": -84.0, "HSE06+rVV10": -90.7, "rev-vdW-DF2": -82.4, "RPBE": -81.5, "spread_in_decades": 9.2}, "at_400_C": {"r²SCAN+rVV10": -40.8, "HSE06+rVV10": -44.5, "rev-vdW-DF2": -39.9, "RPBE": -39.4, "spread_in_decades": 5.1}}, "landing_from_above": {"height_A": 2.18, "nearest_neighbours_A": {"C": [2.44, 2.54, 2.55]}, "guest_hirshfeld_moment_muB": 0.0, "guest_bader_charge_e": 1.47, "largest_move_of_a_sheet_atom_A": 0.83, "cell_moment_muB": {"r²SCAN+rVV10": 0.0, "HSE06+rVV10": 0.0, "rev-vdW-DF2": 0.0, "RPBE": 0.0}, "work_function_of_the_upper_face_eV": 2.79}, "top_of_the_path": {"height_A": -0.12, "nearest_neighbours_A": {"C": [2.31, 2.34, 2.39, 2.54, 2.7, 2.8, 2.8]}, "guest_hirshfeld_moment_muB": 0.06, "guest_bader_charge_e": 1.46, "sheet_bonds_opened": ["C–C from 1.46 to 4.36 Å", "C–C from 1.41 to 2.29 Å"], "sheet_bonds_made": ["C–C from 2.38 to 1.44 Å"], "largest_move_of_a_sheet_atom_A": 2.92, "cell_moment_muB": {"r²SCAN+rVV10": 0.0, "HSE06+rVV10": 0.0, "rev-vdW-DF2": 0.0, "RPBE": 0.0}, "work_function_of_the_upper_face_eV": 4.54, "energy_of_bending_the_sheet_alone_eV": 8.46}, "path": {"about": "From above to below, in r²SCAN+rVV10, without the finer mesh. Energies count from the landing from above, and the images' include the smearing's entropy.", "steps": [{"minimum_eV": 0.0, "height_A": 2.18, "nearest_neighbours_A": {"C": [2.44, 2.54, 2.55]}}, {"hop": "climbed", "top_eV": 7.19, "images_height_A": [2.18, 2.04, 1.8, -0.12, -1.72, -1.95, -1.94, -1.98, -2.1], "images_eV": [0.0, 3.84, 5.2, 7.19, 4.78, 4.12, 2.88, 2.36, 2.28], "images_cell_moment_muB": [0.0, 0.0, 0.0, 0.0, 0.0, 0.0, 0.0, 0.0, 0.0]}, {"minimum_eV": 2.28, "height_A": -2.1, "nearest_neighbours_A": {"C": [2.4, 2.6, 2.62, 2.89]}}, {"hop": "not climbed, as it looked far lower than the highest"}, {"minimum_eV": 0.0, "height_A": -2.18, "nearest_neighbours_A": {"C": [2.44, 2.54, 2.55]}}, {"hop": "not climbed, as it looked far lower than the highest"}, {"minimum_eV": 0.0, "height_A": -2.18, "nearest_neighbours_A": {"C": [2.44, 2.54, 2.55]}}], "crosses_this_far_from_the_axis_A": 0.9}, "structures": {"about": "Cartesian positions in Å, from r²SCAN+rVV10, of the guest and of 24 of the sheet's atoms about its way.", "cell": [[14.728, 0.0, 0.0], [-7.364, 12.755, 0.0], [0.0, 0.0, 14.0]], "empty": ["C 1.19 -0.51 0.00", "C -1.14 1.99 0.00", "C 0.15 1.29 0.00", "C -2.42 4.20 0.00", "C -1.18 3.46 0.00", "C 1.15 -1.98 0.00", "C 2.40 -2.75 0.00", "C 2.46 0.05 0.00", "C 3.68 -0.68 0.00", "C 1.28 2.10 0.00", "C 2.53 1.46 0.00", "C 0.02 4.21 0.00", "C 1.25 3.53 0.00", "C 3.66 -2.09 0.00", "C 3.73 2.15 0.00", "C 2.47 4.25 0.00", "C -3.73 -0.74 0.00", "C -2.50 -2.86 0.00", "C -2.50 -0.04 0.00", "C -1.37 -0.79 0.00", "C -3.65 2.10 0.00", "C -2.43 1.38 0.00", "C -1.28 -2.15 0.00", "C -0.02 -2.79 0.00"], "landing_from_above": ["Sr 0.33 0.23 2.24", "C 1.14 -0.41 -0.10", "C -1.13 1.93 0.06", "C 0.21 1.19 -0.11", "C -2.41 4.18 0.03", "C -1.17 3.42 -0.01", "C 1.11 -1.94 0.06", "C 2.38 -2.72 0.00", "C 2.46 0.08 -0.17", "C 3.67 -0.67 -0.13", "C 1.30 2.10 -0.19", "C 2.56 1.48 -0.21", "C 0.02 4.20 -0.10", "C 1.26 3.52 -0.16", "C 3.64 -2.08 -0.08", "C 3.76 2.17 -0.20", "C 2.48 4.25 -0.17", "C -3.73 -0.75 0.19", "C -2.51 -2.86 0.18", "C -2.51 -0.08 0.45", "C -1.37 -0.79 0.83", "C -3.64 2.09 0.15", "C -2.42 1.34 0.26", "C -1.33 -2.14 0.44", "C -0.05 -2.76 0.25"], "top_of_the_path": ["Sr 0.10 0.88 -0.54", "C 1.43 -0.95 -1.17", "C -1.39 2.22 0.61", "C 1.88 1.94 -2.25", "C -2.53 4.28 0.38", "C -1.30 3.57 0.30", "C 1.25 -2.16 -0.49", "C 2.45 -2.87 -0.18", "C 2.64 -0.20 -1.05", "C 3.75 -0.79 -0.41", "C 1.20 2.86 -1.70", "C 2.75 1.21 -1.37", "C -0.09 4.28 -0.03", "C 1.10 3.72 -0.64", "C 3.69 -2.18 -0.14", "C 3.72 2.05 -0.70", "C 2.42 4.29 -0.40", "C -3.72 -0.73 0.44", "C -2.48 -2.85 0.20", "C -2.48 -0.05 0.58", "C -1.26 -0.76 0.54", "C -3.76 2.13 0.49", "C -2.52 1.42 0.63", "C -1.25 -2.12 0.17", "C -0.02 -2.82 -0.15"]}, "run_times": ["relaxation with r²SCAN+rVV10 in our DFT code (2 atoms): 4 s on 8 vCPUs (AMD EPYC).", "starting structures, relaxed by the learned potential PET-MAD-S 1.6 (71 atoms): 60 s on 4 vCPUs (AMD EPYC).", "r²SCAN+rVV10 relaxations in our DFT code, with searches for lower electronic states, 21 runs (71 to 72 atoms): 114 to 413 s each on 16 vCPUs (AMD EPYC).", "a search for resting places and paths, by the learned potential PET-MAD-S 1.6 (72 atoms): 1,044 s on 8 vCPUs (AMD EPYC).", "r²SCAN+rVV10 climbing elastic band in our DFT code, with a search for lower electronic states at its top, 2 runs (72 atoms): 362 to 1,268 s each on 16 vCPUs (AMD EPYC).", "single points in our DFT code, with searches for lower electronic states, by r²SCAN+rVV10, rev-vdW-DF2, RPBE, 4 runs (1 to 72 atoms): 44 to 352 s each on 16 vCPUs (AMD EPYC).", "HSE06+rVV10 single point in our DFT code, started from r²SCAN+rVV10's, with searches for lower electronic states, 4 runs (1 to 72 atoms): 18 to 22 s each on one H200.", "single points in our DFT code, with searches for lower electronic states, by r²SCAN+rVV10 (71 atoms): 192 s on 16 vCPUs (AMD EPYC).", "r²SCAN+rVV10 relaxation of the solid metal in our DFT code (1 atoms): 102 s on 8 vCPUs (AMD EPYC)."]}